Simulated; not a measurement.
{"formula": "C11H8Cl2N2OS", "space_group": "P-1", "property": "spin–orbit splittings at the band edges", "method": {"name": "r²SCAN with spin–orbit coupling", "program": "dft", "known_error": "In our tests on 11 semiconductors with no atom heavier than tellurium, r²SCAN's split-off energies were typically 5% under the measured ones (in Carrier and Wei, arXiv:cond-mat/0403409), while its gaps are usually too narrow, and its spin splittings have had only one test against measurement (Sakano et al., arXiv:1205.3005)."}, "notes": ["The bands, and so the gap, were made self-consistent with spin–orbit coupling, with no atom moved.", "The crystal has an inversion, which with time reversal keeps every level twofold, so no band's spins are split.", "Coordinates of k are in the reciprocal axes of the conventional cell.", "The remaining notes are on the crystal's structure and ground state.", "In a crystal of molecules, the gap in r²SCAN+rVV10 was typically 35 to 45% narrower than by G₀W₀ in our tests."], "values": {"r²SCAN_gap_without_the_coupling_eV": 3.67, "r²SCAN_gap_with_the_coupling_eV": 3.67, "valence_top_at": "zone-boundary point k = (0.5, 0, 0)", "conduction_bottom_at": "zone-boundary point k = (0.5, 0, 0)", "valence_spin_splitting_meV": 0, "valence_spin_splitting_coefficient_α_eV_Å": 0, "conduction_spin_splitting_meV": 0, "conduction_spin_splitting_coefficient_α_eV_Å": 0}, "structure": {"cell": {"a": 5.311, "b": 10.26, "c": 10.568, "alpha": 86.21, "beta": 85.92, "gamma": 87.33}, "sites": [["C", "2i", 0.0123, 0.1907, 0.1057], ["C", "2i", 0.0683, 0.0494, 0.761], ["C", "2i", 0.1028, 0.1808, 0.6941], ["C", "2i", 0.1201, 0.0314, 0.2689], ["C", "2i", 0.1219, 0.7243, 0.2828], ["C", "2i", 0.1668, 0.15, 0.2026], ["C", "2i", 0.1861, 0.8828, 0.9236], ["C", "2i", 0.2219, 0.0026, 0.8572], ["C", "2i", 0.2895, 0.5124, 0.3559], ["C", "2i", 0.3454, 0.6344, 0.675], ["C", "2i", 0.4885, 0.3305, 0.4236], ["H", "2i", 0.0397, 0.3991, 0.572], ["H", "2i", 0.1337, 0.1728, 0.5912], ["H", "2i", 0.1692, 0.6833, 0.7048], ["H", "2i", 0.2704, 0.2244, 0.7254], ["H", "2i", 0.3177, 0.2093, 0.2267], ["H", "2i", 0.3035, 0.8476, 0.9994], ["H", "2i", 0.3732, 0.0628, 0.88], ["H", "2i", 0.4892, 0.755, 0.512], ["O", "2i", 0.3011, 0.7449, 0.2059], ["N", "2i", 0.1057, 0.6105, 0.3568], ["N", "2i", 0.2802, 0.4128, 0.4409], ["S", "2i", 0.4493, 0.4908, 0.7518], ["Cl", "2i", 0.0694, 0.3394, 0.0232], ["Cl", "2i", 0.3026, 0.9853, 0.396]], "relaxed_in": "r²SCAN+rVV10", "starting_structure": "a measured one from the Crystallography Open Database"}, "ground_state": {"method": "r²SCAN+rVV10", "program": "dft", "energy_above_hull_meV_per_atom": 299, "magnetic_order": "none"}, "notes_on_the_results": {"notes": ["Without the coupling, neither edge is a threefold level that lies clear of the other bands, so no split-off energy is given."]}, "run_times": {"this_property": ["r²SCAN single point, 2 runs (50 atoms): 12 s (20 k-points) and 14 s (72 k-points) on 16 vCPUs.", "r²SCAN single point with band energies, 2 runs (50 atoms, 20 k-points): 11 s (bands at 7 k-points) and 22 s (bands at 74 k-points) on 16 vCPUs (Intel Xeon).", "r²SCAN+SOC single point with band energies (50 atoms, 20 k-points, with a search for the band edges over many further k-points): 55 s on 16 vCPUs (Intel Xeon).", "Together these used 30 vCPU-minutes."]}}